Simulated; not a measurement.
{"formula": "Cr4As3P", "space_group": "Pmm2", "property": "orbital make-up of the electronic states", "method": {"name": "r²SCAN, with Löwdin's projections of the states", "program": "our DFT code", "known_error": "In our tests on 61 crystals, our DFT code and VASP agreed within 0.05 eV on a centre and 1 point on a share nine times in ten, but another choice of orbitals often changes a share by 10 to 60% of itself, and typically moves a centre by 0.1 eV, or by 0.3 for an early metal's d and 0.7 for a metal's p."}, "notes": ["Our DFT code projects the states on free atoms' orbitals, made orthogonal by Löwdin's method, and our own script averages over energy, so counts and shares are approximate.", "A shell's centre is the mean energy of the middle 80% of its filled states, over all its element's atoms, and its marks are the means around their 10% and 90% points. Its count includes its share of the bonds, so a formally empty shell has one too.", "Energies are from the Fermi level, and states are counted down to −17 eV. A shell may have gaps between its marks, so its centre is a mean and needn't be a level. Weight in a distant band can pull a mark far out, and the centre too.", "Densities of states are of both spins, and are converged to about 5%, except beside narrow peaks and in dips. Those at the Fermi level are averaged over about 0.1 eV, so beside a steep edge they take in its tail.", "The rest of the states lies in shells that aren't named, such as most elements' outer s, or in no orbital, as between the atoms. Most metals' empty p shells aren't projected on, so their neighbours' counts and shares take in part of that weight.", "The remaining notes are on the crystal's structure and ground state.", "r²SCAN puts the magnetic metals Cr, Fe and Co too low in energy beside many of their compounds, so one that has been made can seem unstable, most of all where that element is among its competing phases.", "r²SCAN can give a metal moments that are too large, or that the real one lacks, and can choose the wrong order.", "r²SCAN's large moments on Cr made several metals' volumes over 5% too large in our tests."], "caution": "The crystal's structure or ground state is in some doubt; see the notes after the results.", "structure": {"cell": {"a": 3.683, "b": 5.629, "c": 6.252}, "sites": [["Cr", "2g", 0, 0.255, 0], ["Cr", "2h", 0.5, 0.2566, 0.4765], ["As", "1a", 0, 0, 0.3306], ["As", "1b", 0, 0.5, 0.6566], ["As", "1c", 0.5, 0, 0.8207], ["P", "1d", 0.5, 0.5, 0.1475]], "relaxed_in": "r²SCAN", "starting_structure": "a calculated one from the Open Quantum Materials Database"}, "values": {"filled_shells": {"Cr 3d": {"electrons_per_atom": 4.9, "centre_eV": -2.76, "lower_mark_eV": -5.4, "upper_mark_eV": -1.3}, "As 4s": {"electrons_per_atom": 1.6, "centre_eV": -11.67, "lower_mark_eV": -12.8, "upper_mark_eV": -9.1}, "As 4p": {"electrons_per_atom": 3.8, "centre_eV": -3.74, "lower_mark_eV": -5.9, "upper_mark_eV": -1.5}, "P 3p": {"electrons_per_atom": 3.9, "centre_eV": -3.9, "lower_mark_eV": -5.9, "upper_mark_eV": -1.5}}, "states_at_the_fermi_level_per_eV_per_atom": 0.33, "mean_states_per_eV_per_atom_in_ranges_from_the_fermi_level": {"−1.5 to 0 eV": 0.37, "−0.3 to 0 eV": 0.19, "0 to 0.3 eV": 0.52, "0 to 1.5 eV": 0.65}, "shares_at_the_fermi_level_percent": {"Cr 3d": 74, "As 4p": 16, "P 3p": 5, "As 4s": 1, "the rest": 3}, "states_at_the_fermi_level_per_eV_per_atom_of_its_element": {"Cr 3d": 0.48, "As 4s": 0.012, "As 4p": 0.14, "P 3p": 0.13}}, "ground_state": {"method": "r²SCAN", "program": "our DFT code", "energy_above_hull_meV_per_atom": 10, "magnetic_order": "antiferromagnetic"}, "notes_on_the_results": {"notes": ["Within 1.5 eV of the Fermi level the density of states, per eV and atom and averaged over about 0.1 eV, is highest (0.90) at +0.85 eV. It stays above half of that from +0.08 to +1.23 eV. Within 1.5 eV of the Fermi level it is lowest (0.17) at −0.20 eV.", "The remaining notes are on the crystal's structure and ground state.", "The crystal's relaxation moved far from the starting structure."]}, "run_times": {"this_property": ["Our DFT code, r²SCAN single point with density of states (16 atoms, 210 k-points, 1,296-point k-mesh for the density of states, spin-polarised): 95 s on 16 vCPUs (AMD EPYC)."]}}